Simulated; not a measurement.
{"formula": "EuAl2S4", "space_group": "Cccm", "property": "relaxed structure and formation energy", "method": {"name": "r²SCAN", "program": "dft", "known_error": "On compounds other than oxides and halides in our tests, it missed measured formation enthalpies by 0.06 eV per atom and volumes by 1.6% on average. Its competing phases and elements may have used one too. Put on one zero, their energies agreed within 0.13 meV per atom in nine of ten, but about one magnetic run in fifty ended in another state."}, "notes": ["A learned potential took the relaxation's first steps, and DFT finished it. No distortion of lower symmetry was looked for, except any that an order of spins or orbitals brings, so the crystal may be unstable against one.", "The hull is built from a list of measured and predicted phases of these elements, in the same method. Most of those were relaxed by a learned potential and then loosely by DFT, which in a few left the potential's cell as it was.", "A label such as S1 counts that element's sites, in the structure's order.", "Our list of phases has no other structure of this formula, so none was compared.", "r²SCAN can make the volume of a compound of divalent Eu 5% too small.", "r²SCAN can choose the wrong magnetic order, or give one to a crystal that really has none."], "caution": "Some of these results are doubtful; see the notes after them.", "structure": {"cell": {"a": 5.941, "b": 10.419, "c": 10.451}, "sites": [["Eu", "4a", 0, 0, 0.25], ["Al", "8l", 0.0011, 0.2611, 0], ["S", "8k", 0.25, 0.25, 0.1635], ["S", "8l", 0.2332, 0.9129, 0]], "relaxed_in": "r²SCAN", "before_relaxation": {"source": "a calculated one from the Materials Project", "space_group": "Cccm", "cell": {"a": 5.933, "b": 10.416, "c": 10.461}, "sites": [["Eu", "4a", 0, 0, 0.25], ["Al", "8l", 0.0011, 0.2609, 0], ["S", "8k", 0.25, 0.25, 0.1632], ["S", "8l", 0.2333, 0.9127, 0]]}}, "values": {"formation_energy_eV_per_atom": -1.66, "energy_above_hull_meV_per_atom": 0, "cohesive_energy_eV_per_atom": 4.69, "band_gap_eV": 1.15, "gap_is_direct": false, "least_direct_gap_eV": 1.16, "density_g_per_cm3": 3.43, "volume_Å3_per_atom": 23.1, "magnetic_order": "ferromagnetic", "kind_of_order_is_decided_in_this_method": false, "net_moment_μB_per_formula_unit": 7.0, "dimensions_of_bonding": 3, "is_polar": false, "nearest_neighbours_Å": {"Al–S": 2.24, "Eu–S": 3.09}, "neighbours": {"Eu": "8 S (4 at 3.09 and 4 at 3.13 Å)", "Al": "4 S (1 at 2.24, 2 at 2.26 and 1 at 2.29 Å) [AlS₄ tetrahedron, angles 97 to 120°]", "S1": "2 Al at 2.26 Å (82° apart) and 2 Eu at 3.13 Å", "S2": "2 Al at 2.24 and 2.29 Å (83° apart) and 2 Eu at 3.09 Å"}, "shortest_distances_of_other_pairs_Å": {"Al–Al": 2.97, "Eu–Al": 3.77}, "lowest_mixture_of_other_formulas": [{"formula": "Al2S3", "space_group": "I4_1/amd", "share_of_atoms": 0.714, "formation_energy_eV_per_atom": -1.244, "structure_is_from": "the Materials Project"}, {"formula": "EuS", "space_group": "Fm-3m", "share_of_atoms": 0.286, "formation_energy_eV_per_atom": -2.456, "structure_is_from": "the Materials Project"}], "energy_above_that_mixture_meV_per_atom": -70}, "notes_on_the_results": {"notes": ["The lowest orders that were compared lie within 1 meV per magnetic atom of each other, so in this method the crystal would order only below about 10 K, if at all, unless other pairs of spins couple more strongly.", "Through its 8 S, Eu shares edges with 2 Eu and 4 Al, and corners with 4 Eu and 8 Al. Through its 4 S, Al shares edges with 2 Eu and 2 Al, and corners with 4 Eu.", "The formation energy is relative to distorted bcc Eu (antiferromagnetic in r²SCAN), fcc Al and orthorhombic S₈.", "The relaxed crystal is itself among the listed phases, one from the Materials Project, and the Materials Project or the COD lists a sample in its space group.", "The magnetic order is undecided, since the lowest states are too close to rank with confidence.", "The gap depends on the order: in r²SCAN and on the same k-points, another state, with opposed spins and no net moment, has a gap that is 0.10 eV wider.", "The band gap is indirect, from a point near k = (0.2, 1, 0) to Γ. Both edges of the gap belong to the majority spin. The least direct gap within one spin lies at Γ. r²SCAN puts europium's filled 4f states too high, so the real gap may be much wider than r²SCAN's. Here k is in the reciprocal axes of the conventional cell."]}, "run_times": {"relaxation_and_ground_state": ["r²SCAN single point, 13 runs (spin-polarised): from 12 s (14 atoms, 24 k-points, light settings) to 21 s (28 atoms, 12 k-points, light settings) on 4 vCPUs (AMD EPYC), summing to 3.6 min.", "r²SCAN single point, 4 runs (spin-polarised): from 7 s (14 atoms, 120 k-points) to 35 s (28 atoms, 96 k-points) on 16 vCPUs (AMD EPYC), summing to 84 s.", "r²SCAN relaxation (14 atoms, 32 k-points, spin-polarised, 5 steps): 11 s on 16 vCPUs (AMD EPYC).", "r²SCAN single point with band energies, 2 runs (14 atoms, 192 k-points, spin-polarised): 15 s (bands at 58 k-points) and 19 s (bands at 11 k-points) on 16 vCPUs (AMD EPYC).", "Together these used 49 vCPU-minutes."]}}